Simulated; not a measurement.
{"formula": "K2Sn(NH2)6", "space_group": "R-3", "property": "point defect", "of": {"defect": "interstitial H"}, "method": {"name": "r²SCAN supercell at one k-point, searched from several starting structures in PBEsol, corrected for its size, and set against HSE06's band edges", "program": "VASP 6.6.1, with our DFT code for the band edges and the permittivity, and pydefect 0.10.1 for the correction"}, "notes": ["Charges from +1 to −1 were calculated, in a supercell of 84 atoms whose images lie 9.9 Å apart. There, at one mean-value k-point, away from Γ, VASP relaxed ten defect structures with PBEsol, and then, with r²SCAN, the best at each charge that the defect held. A relaxation stops, often at its first step in the second functional, once it is predicted to gain under 4 meV more in the first or 8 meV in the second, and that gain is counted. One that runs out of steps may have up to 50 meV left. The size correction (after Kumagai and Oba) uses a static permittivity of 4.7 to 5.3 by axis.", "Only its likeliest places were calculated, so a lower one may have been missed. Only the nearest neighbours are listed, so longer bonds may be left out. HSE06 often makes so wide a gap too narrow, by a few tenths of an eV or, in the widest, by over 2 eV, so levels may lie further from one edge or both than is given, and one just inside the true gap may be missed. The edges' error also passes into the formation energies of charged states, and of those with a shallow or localised carrier.", "The remaining notes are on the crystal's structure and ground state.", "The gap in r²SCAN is typically 20 to 30% too narrow, by our tests."], "caution": "Some of these results are doubtful; see the notes after them.", "values": {"host_band_gap_eV": 3.84, "stable_charges": null, "transition_levels": [{"charges": "+1/0", "above_valence_band_eV": null, "below_conduction_band_eV": null}], "formation_energy_with_fermi_level_at_valence_band_top_eV": {"+1": null, "0": null, "-1": 4.62}, "formation_energy_with_fermi_level_in_mid_gap_eV": null, "growth_for_these_energies": {"chemical_potentials_from_elements_at_0_K_eV": {"H": -0.35}, "in_equilibrium_with": ["solid K₆Sn₂₅ from the Materials Project", "solid K(NH₃)₂NH₂ from the Materials Project", "solid KSn from the Materials Project"]}, "unpaired_electrons": {"+1": 0, "0": 1}}, "structure": {"cell": {"a": 6.317, "c": 20.026}, "sites": [["K", "6c", 0, 0, 0.178], ["Sn", "3a", 0, 0, 0], ["N", "18f", 0.003, 0.2795, 0.0657], ["H", "18f", 0.0421, 0.7636, 0.2957], ["H", "18f", 0.0692, 0.5534, 0.2584]], "relaxed_in": "r²SCAN", "starting_structure": "a calculated one from the Materials Project"}, "ground_state": {"method": "r²SCAN", "program": "our DFT code", "energy_above_hull_meV_per_atom": 0, "magnetic_order": "none"}, "notes_on_the_results": {"notes": ["Aligned by the mean electrostatic potential, HSE06's valence-band top lies 0.60 eV below r²SCAN's, and its conduction-band bottom 0.27 eV above r²SCAN's, whose gap is 2.96 eV with the supercell's settings. These values leave out spin–orbit coupling, which hardly changes the ground state's gap. Unless it is said below, a deep level stays put while those edges move, so its depth changes by that edge's shift.", "It isn't known whether the defect can turn negative.", "At a charge of +1, it has 1 N at 1.02 Å. At a charge of 0 the defect has the localised electron. 40% of its orbital is on one Sn, with 49% in all on four N nearby. The Sn's 6 bonds to N, of 2.13 to 2.57 Å, lengthen by between 0.04 and 1.18 Å. The Sn moves 0.19 Å relative to those neighbours.", "At a charge of −1 it or the atoms near it can rearrange, but the best such structure that was found misses being stable by 0.08 eV where it comes nearest: it has 6 H at 2.22 to 2.28 Å.", "By these energies the crystal can't form from H₂ and N₂ at 1000 K and 1 bar (−0.71 eV for H and −1.03 eV for N), so the growth that needs the least of those gases is taken, whether or not it is the best.", "The following capture's numbers are only for information, and aren't settled, since the energy of one of its two charges isn't. At a charge of 0 the defect can capture a hole from the valence-band top, which frees 2.37 eV. The atoms then rearrange, by 7.6 amu^½ Å in mass-weighted distance, and give 1.40 eV to phonons, so the emission peaks at 0.97 eV. Of that relaxation, 0.30 eV is the correction for the cell's size, mostly for the ions' polarisation beyond it. The motion and its forces are only those within the cell. An atom moves by 1.5 Å or more, so that distance is too long if a like site lies nearer. By the forces that set off that motion, the phonons' mean energy is 50 meV, and so the Huang–Rhys factor is 28. That makes the band 0.62 eV wide at half its height in the cold, and 0.72 eV at 300 K. The two states' parabolas cross 0.17 eV up, which is the classical barrier to capture without light. Any error in HSE06's gap passes into these energies.", "At a charge of 0 the electron is loosely trapped. In our tests such ones came out up to 1.1 eV deeper than in HSE06, so that charge's energy and levels aren't settled. A separate search, for the crystal's doping limits, found this defect lower, with a formation energy at the valence-band top of −1.88 eV at a charge of +1. So which charges are stable isn't settled, nor is any level or energy that this undercuts.", "These numbers aren't settled, and are only for information. The charges that came out stable are +1 and 0. With the Fermi level at the valence-band top, the formation energy came out at −1.66 eV at a charge of +1 and 0.71 eV at 0. A localised carrier's energy is from an orbital of the distorted cell without it, and moves with its band edge from r²SCAN to HSE06. Counted from the valence-band top, the runs put the level (+1/0) at 2.37 eV. In mid-gap the formation energy came out at 0.26 eV."], "on_the_method": {"known_error": "This sort of defect wasn't checked systematically, but donors' levels deeper than 0.1 eV were 0.4 eV from measured ones on average, and anion vacancies' 0.6 eV; formation energies were 0.5 eV off for Schottky and Frenkel pairs, nearly all in halides, and a like calculation of neutral oxygen vacancies was 0.8 eV off."}}, "run_times": {"this_property": ["Our DFT code, r²SCAN single point (21 atoms, 50 k-points): 6 s on 4 vCPUs (AMD EPYC).", "Our DFT code, HSE06 single point (21 atoms, 50 k-points): 31 s on 16 vCPUs (AMD EPYC).", "Our DFT code, r²SCAN single point with band energies (21 atoms, 98 k-points, bands at 4 k-points): 9 s on 4 vCPUs (AMD EPYC).", "Our DFT code, r²SCAN DFPT Γ-point phonons, permittivity and Born charges with their ground state (21 atoms, 81 k-points, further k-points of its own for the field's response): 32 s on 16 vCPUs (AMD EPYC).", "pydefect, finite-size charge corrections, 16 runs: 2 to 3 s each on 4 vCPUs (AMD EPYC), summing to 40 s.", "Its runs, timed or not, include those on the perfect crystal, and any on an element, but not those behind its hull of competing phases."]}}